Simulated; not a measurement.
{"formula": "Ta3Cr8Si8", "space_group": "Pnma", "property": "magnetic ground state among collinear orders", "method": {"name": "r²SCAN", "program": "dft", "known_error": "On metals of V to Ni other than oxides and halides in our tests, it told rightly whether a magnet has a net moment or is an antiferromagnet in 82 of 96, made strong magnets' net moments 14% too large on average, and gave moments to 13 of 22 that have no magnetic order. Its competing phases and elements may have used any of our builds. Put on one zero, their energies agreed within 0.13 meV per atom in nine of ten, but about one magnetic run in fifty ended in another state."}, "notes": ["The moments are spins alone, and a site's is that within a sphere whose radius is about 0.4 of its atom's shortest bond.", "A label such as Ta1 counts that element's sites, in the structure's order.", "The values with spin–orbit coupling rest on a further run, with no atom moved and the spins started along c. All the others leave it out.", "Plain r²SCAN's moments in the antiferromagnetic metals that we tested were about right where the measured ones are large, but 1 to 2 μB too high where those are about 2 μB or less. Plain r²SCAN also gives moments, small or large, to many metals that have no magnetic order."], "caution": "Some of these results are doubtful; see the notes after them.", "values": {"magnetic_order": "antiferromagnetic", "kind_of_order_is_decided_in_this_method": true, "net_moment_μB_per_formula_unit": 0.0, "site_moments_μB": {"Ta1": [0.08, -0.08], "Ta2": [0.06, -0.06], "Cr1": [2.48, -2.48], "Cr2": [1.51, -1.51], "Cr3": [1.48, -1.48], "Cr4": [2.17, -2.17], "Cr5": [1.92, -1.92, 1.69, -1.69], "Cr6": [1.37, -1.37, 1.29, -1.29], "Si2": [0.04, -0.04], "Si4": [0.03, -0.03]}, "with_spin_orbit": {"sizes_of_spin_moments_μB": {"Cr": {"from": 1.28, "to": 2.48}}}, "without_it_on_the_same_k_points": {"sizes_of_spin_moments_μB": {"Cr": {"from": 1.29, "to": 2.48}}}, "list_of_orders": [{"order": "the ground state's order (spins opposed in all of the Cr6–Cr6 pairs at 2.32 Å, all of the Cr5–Cr5 pairs at 2.39 Å, all of the Cr1–Cr4 pairs at 2.55 Å, none of the Cr3–Cr4 pairs at 3.08 Å and none of the Cr2–Cr3 pairs at 4.48 Å)", "energy_meV_per_magnetic_atom": -27}, {"order": "spins opposed in all of the Cr5–Cr5 pairs at 2.39 Å, all of the Cr1–Cr4 pairs at 2.55 Å, all of the Cr3–Cr4 pairs at 3.08 Å and none of the Cr2–Cr3 pairs at 4.48 Å (1.2 to 2.5 μB on only 3/4 of the Cr)", "energy_meV_per_magnetic_atom": -26}, {"order": "spins opposed in all of the Cr6–Cr6 pairs at 2.32 Å, all of the Cr5–Cr5 pairs at 2.39 Å, all of the Cr1–Cr4 pairs at 2.55 Å, half of the Cr3–Cr4 pairs at 3.08 Å and none of the Cr2–Cr3 pairs at 4.48 Å", "energy_meV_per_magnetic_atom": -23}, {"order": "spins opposed in none of the Cr5–Cr5 pairs at 2.39 Å, all of the Cr1–Cr4 pairs at 2.55 Å, all of the Cr3–Cr4 pairs at 3.08 Å and none of the Cr2–Cr3 pairs at 4.48 Å (1.0 to 2.4 μB on only 3/4 of the Cr)", "energy_meV_per_magnetic_atom": 0}]}, "structure": {"cell": {"a": 13.143, "b": 4.837, "c": 15.761}, "sites": [["Ta", "4c", 0.0663, 0.25, 0.1957], ["Ta", "4c", 0.2486, 0.25, 0.4717], ["Ta", "4c", 0.3653, 0.25, 0.042], ["Cr", "4c", 0.1214, 0.25, 0.9941], ["Cr", "4c", 0.1365, 0.25, 0.6563], ["Cr", "4c", 0.3141, 0.25, 0.7474], ["Cr", "4c", 0.4553, 0.25, 0.5943], ["Cr", "8d", 0.0592, 0.0041, 0.377], ["Cr", "8d", 0.1351, 0.0068, 0.8265], ["Si", "4c", 0.0503, 0.25, 0.517], ["Si", "4c", 0.2084, 0.25, 0.307], ["Si", "4c", 0.2743, 0.25, 0.8959], ["Si", "4c", 0.4116, 0.25, 0.1992], ["Si", "4c", 0.4499, 0.25, 0.4402], ["Si", "4c", 0.4986, 0.25, 0.7473], ["Si", "8d", 0.2132, 0.4997, 0.1164]], "relaxed_in": "r²SCAN", "starting_structure": "a calculated one from the Materials Project"}, "ground_state": {"method": "r²SCAN", "program": "dft", "energy_above_hull_meV_per_atom": 0}, "notes_on_the_results": {"notes": ["By their coarse meshes of k-points, the list's energies can be several meV off.", "Spins are opposed in all of the Cr6–Cr6 pairs at 2.35 Å and in all of the Cr5–Cr5 pairs at 2.38 Å.", "This is the lowest state found from 98 collinear starts. The list's distances and energies, per Cr, are from rougher runs with fewer k-points, on the structure relaxed from parallel spins. With the two compared states relaxed and with the full k-points, this state lies 33 meV per Cr below the state that parallel spins led to. Some spins of a parallel start turned over by themselves, so there is no relaxed parallel state to compare with. One of the rougher runs did end with its spins parallel (0.2 to 2.3 μB on Cr), at +25 on the list's scale. The list leaves out further states, from −21 up.", "In its magnetic order, a distortion shifts atoms by up to 0.02 Å, which is averaged out in the structure that is given."]}}